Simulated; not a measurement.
{"formula": "Sc2Ge3", "space_group": "Immm", "property": "surface energy and work function", "of": {"face": "(0 1 0)", "termination": "Ge, with Sc2Ge at 1.25 Å beneath it as cut"}, "method": {"name": "r²SCAN on a slab", "program": "dft", "known_error": "In our r²SCAN tests, work functions were 0.2 eV too low on average and up to 0.7 (37 faces of 16 crystals), and five elements' mean surface energies within 21% of measurement; compounds' are untested."}, "notes": ["The surface stress is rough: in our test on one face of a metal, it went from 0.8 to 1.9 N/m with the mesh and the thickness.", "The cut breaks 13.3 Ge–Ge (2.70 Å) and 13.3 Sc–Ge (2.86 Å) bonds per nm², for the two new faces together.", "The slab is bare and stoichiometric. A learned potential (PET-OMat) chose its cut and starting positions, from which r²SCAN relaxed it. A reconstruction may have been missed, and no other thickness was tried."], "values": {"surface_energy_J_per_m2": 0.89, "work_function_eV": 4.47, "tensile_surface_stress_averaged_over_directions_N_per_m": 1.6, "outer_atoms_move_out_from_slab_middle_A": {"Ge": -0.01}}, "structure": {"cell": {"a": 3.837, "b": 6.293, "c": 7.821}, "sites": [["Sc", "4i", 0, 0, 0.273], ["Ge", "2b", 0, 0.5, 0.5], ["Ge", "4g", 0, 0.3018, 0]], "relaxed_in": "r²SCAN", "starting_structure": "a calculated one from the Alexandria database", "slab": {"atoms": 25, "thickness_A": 15.7, "surface_cell": {"a": 3.84, "b": 7.82, "gamma": 90.0}}}, "ground_state": {"method": "r²SCAN", "program": "dft", "energy_above_hull_meV_per_atom": 54, "magnetic_order": "none"}, "run_times": {"this_property": ["The learned potential PET-OMat, first guess at the structure, which DFT may not use (5 atoms): 7 s on 4 vCPUs (Intel Xeon).", "The learned potential PET-OMat, screening and relaxations of candidate slabs, 3 runs (at most 112 atoms): from 59 s (1 face) to 3.9 min (12 faces) on 16 vCPUs (Intel Xeon), summing to 5.9 min.", "r²SCAN relaxation in a fixed cell (25 atoms, 50 k-points, cell with vacuum, 4 steps): 54 s on 4 vCPUs (Intel Xeon 6975P-C).", "r²SCAN relaxation in a fixed cell, 3 runs (cell with vacuum): from 56 s (25 atoms, 49 k-points, 4 steps) to 2.8 min (50 atoms, 28 k-points, 6 steps) on 16 vCPUs, summing to 4.8 min.", "r²SCAN single point, 3 runs: from 52 s (5 atoms, 2,299 k-points) to 81 s (25 atoms, 105 k-points, cell with vacuum) on 4 vCPUs (Intel Xeon), summing to 3.2 min.", "r²SCAN single point, 5 runs: from 39 s (10 atoms, 1,254 k-points) to 2.4 min (50 atoms, 66 k-points, cell with vacuum) on 16 vCPUs (Intel Xeon), summing to 6.7 min.", "Together these used 4.9 vCPU-hours.", "These runs were for 4 cuts of its faces together."]}}